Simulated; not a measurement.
{"formula": "Rb5TcO4F2", "space_group": "Amm2", "property": "band gap", "method": {"name": "HSE06, without phonons or spin–orbit coupling", "program": "dft", "known_error": "In our one test on a magnet of a 4d or 5d metal HSE06's gap was about 2 eV wider than the measured one, and in 44 magnetic insulators of 3d metals it missed by 0.7 eV on average."}, "notes": ["Whether the gap is direct is judged in the zone of the magnetic cell, which is twice as large as the crystal's primitive cell and folds its bands.", "The remaining notes are on the crystal's structure and ground state.", "r²SCAN can choose the wrong magnetic order, or give one to a crystal that really has none."], "structure": {"cell": {"a": 8.082, "b": 10.035, "c": 6.61}, "sites": [["Rb", "2a", 0, 0, 0], ["Rb", "8f", 0.2621, 0.1856, 0.4858], ["Tc", "2b", 0.5, 0, -0.0106], ["O", "4c", 0.316, 0, 0.151], ["O", "4e", 0.5, 0.1434, 0.8161], ["F", "4d", 0, 0.22, 0.7461]], "relaxed_in": "r²SCAN", "starting_structure": "a calculated one from the Alexandria database"}, "values": {"band_gap_eV": 2.36, "gap_type": "indirect", "least_direct_gap_eV": 2.41}, "ground_state": {"method": "r²SCAN", "program": "dft", "energy_above_hull_meV_per_atom": 20, "band_gap_eV": 1.2, "magnetic_order": "antiferromagnetic"}, "run_times": {"this_property": ["HSE06 single point with band energies (24 atoms, 18 k-points, bands at 6 k-points, spin-polarised): 72 s on 16 vCPUs (Intel Xeon)."]}}